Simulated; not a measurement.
{"material": "amorphous SiO₂/largely crystalline HfO₂ with an oxide layer of 50% Ac and 50% Tl, at 3.6×10¹⁴ cations/cm²", "family": "thinner and thicker dipole layers between amorphous silica and largely crystalline hafnia", "design": {"dopant": "Ac", "codopant": "Tl", "share": 50, "cations": 4}, "added_cations_1e14_per_cm2": {"Ac": 1.81, "Tl": 1.81}, "method": "Learned potentials made this structure. NEP89 quenched the two films, and PET-MAD relaxed them, and then, with every mass set to 25 u, melted the middle of the stack at 5000 K, held it at 3200 K for 4.5 ps, cooled it to 1400 K in 9 ps and then to 100 K, and relaxed it. r²SCAN at 500 eV (PAW, Γ point, dipole correction) then relaxed it for up to 12 steps, towards 0.12 eV/Å. Atoms tagged 0 stayed where the potentials put them, and those tagged 2 moved as one body. The undoped stacks' and crystalline oxides' values were calculated beforehand in the DFT code, with the same PAW files. A threshold shift is the vacuum step of a blank, which is the same stack with a layer of HfO₂, less this stack's. The blank's layer has as many cations as this one. What HSE06 adds to the blank is taken from a blank with eight. No cell was tested for whether bonds still join the silica to the hafnia.", "check_against_measurements": "At this dose the method failed its check. With La, Al and Y, mean shifts from the blank were 0.165 V off, where predicting no shift gives 0.166, though the three came out in the measured order. From the stack with no layer, which wasn't the check's zero, they were 0.05 V off. The measured values were interpolated or scaled from other doses, and the other elements and quantities are unchecked at this one. No measured shift was compared for Ac. No measured shift was compared for Tl.", "limits": "There is no silicon channel, gate metal or fixed charge, and the layer was put at the interface by hand. The potentials have no explicit long-range electrostatics. PET-MAD's energies favour large dipoles more than r²SCAN's do, so it probably exaggerates differences between layers. The slab's free faces can set its gap. The melt's height is fixed by an assumed volume for each oxide, which the added thickness mostly repeats.", "note": "This is one small glass. Its step scatters from glass to glass by 0.6 to 1.2 V, depending on the layer, so only the mean of many is a prediction. A state's shares are as the DFT code divides it among the atoms, and another division would give other shares.", "zero_of_the_shifts": "The blank only adds HfO₂ to HfO₂, which should shift nothing, yet its vacuum step lies 0.21 ± 0.05 V from that of the stack with no layer, for an unknown cause. So the zero of these shifts is unsure by about that much, and those from the blank were mostly more negative than the measured ones.", "threshold_shift_of_all_cells_V": {"mean": -0.551, "standard_error": 0.073, "cells": 127, "mean_from_the_stack_with_no_layer": -0.332}, "r2SCAN": {"vacuum_step_hafnia_less_silica_eV": -0.51, "slab_gap_eV": 3.86, "highest_filled_state_shares": {"O": 0.74, "Si": 0.02, "Hf": 0.02, "Tl": 0.22, "Ac": 0.0}, "lowest_empty_state_shares": {"O": 0.4, "Si": 0.02, "Hf": 0.21, "Tl": 0.37, "Ac": 0.01}, "threshold_shift_V": -0.865, "largest_force_left_eV_per_angstrom": 0.12, "dopants": {"Ac": {"effective_coordination_number": 6.23, "oxygen_bond_angstrom": 2.576, "share_of_its_oxygens_on_Si": 0.62, "share_of_its_oxygens_on_Hf": 0.62}, "Tl": {"effective_coordination_number": 4.02, "oxygen_bond_angstrom": 2.708, "share_of_its_oxygens_on_Si": 0.56, "share_of_its_oxygens_on_Hf": 0.67}}, "Si_O_Si_bridges": 42, "oxygens_on_one_Si": 11, "O_O_bonds": 0}, "structure_from_the_learned_potentials": {"cell_angstrom": [10.5, 10.5, 28.0], "elements": "O O O O Si O O Si O O O Si O O Si O O Si O O O O O O O O O O Si O Si O Si O O Si O Si O O O O Si O Si O O Si O O Si Si Si O O Si O O O O O Si Si O Si Si O Si Si Si O O O O O O O O O O Hf Hf Hf Hf Hf O Hf O O Hf Hf O O O O O O O O Hf O O O Hf Hf O Hf O O Hf Hf O Hf O O Hf O O O O O O Hf O O Hf Hf Hf O O Hf Hf Hf O Hf O O O O O O O O O O O O Tl Tl Ac O Ac", "tags": "01000010101100001000110010110110011101110110101010101000111111100011011021212121222121112212122222112212122111122221211112211211211122221111122111111111", "positions_angstrom": [[1.927, 1.31, 7.752], [6.442, 0.505, 14.683], [3.949, 4.829, 5.98], [0.362, 1.265, 5.631], [1.901, 1.433, 6.119], [4.692, 8.739, 5.496], [6.593, 6.725, 12.333], [2.369, 4.428, 6.11], [0.222, 3.591, 12.027], [0.579, 6.617, 7.554], [9.921, 7.724, 10.057], [7.206, 6.189, 10.932], [9.398, 4.539, 7.331], [5.057, 4.369, 8.181], [8.849, 8.543, 6.176], [2.846, 0.21, 5.604], [1.816, 0.56, 12.753], [0.757, 1.27, 8.868], [10.086, 7.746, 5.455], [2.122, 8.178, 5.975], [7.581, 9.098, 12.45], [8.708, 5.676, 11.261], [7.41, 8.107, 5.543], [7.438, 3.297, 8.557], [5.317, 2.623, 10.078], [5.612, 6.641, 6.79], [4.679, 8.099, 9.808], [2.61, 8.898, 11.253], [5.364, 5.053, 6.75], [0.488, 6.566, 12.2], [3.447, 4.862, 12.238], [6.166, 9.104, 7.614], [8.04, 3.655, 7.08], [2.549, 4.232, 10.976], [0.307, 5.204, 9.79], [8.573, 8.341, 9.346], [9.86, 1.13, 8.063], [7.906, 10.42, 11.531], [3.778, 0.826, 11.268], [9.037, 0.823, 12.157], [2.357, 2.89, 5.557], [8.261, 9.792, 10.015], [6.318, 8.225, 12.962], [6.804, 4.389, 6.269], [1.03, 3.802, 10.713], [1.598, 4.3, 7.566], [4.912, 8.724, 12.339], [5.981, 8.136, 6.307], [6.466, 0.744, 11.513], [1.528, 5.65, 5.356], [5.222, 1.106, 10.553], [9.491, 1.085, 6.476], [6.066, 3.796, 9.308], [8.904, 10.156, 6.024], [3.611, 9.394, 7.802], [0.962, 7.053, 6.037], [4.543, 3.831, 12.747], [1.272, 0.294, 10.072], [7.365, 7.327, 9.779], [0.707, 2.738, 9.564], [6.359, 4.961, 10.378], [7.824, 0.903, 15.409], [3.941, 7.958, 11.269], [8.875, 8.168, 7.75], [4.966, 9.235, 8.693], [0.256, 5.11, 8.069], [3.778, 6.4, 11.647], [10.106, 6.384, 10.91], [3.306, 9.262, 6.203], [2.304, 0.007, 11.326], [5.301, 0.173, 9.277], [8.444, 2.309, 6.256], [2.458, 6.508, 22.582], [2.537, 0.032, 18.975], [2.454, 1.258, 22.585], [4.622, 0.59, 16.701], [5.956, 8.948, 22.641], [8.678, 2.966, 18.112], [4.203, 1.298, 20.631], [8.397, 2.414, 15.263], [9.456, 5.136, 21.111], [4.206, 2.551, 22.215], [0.707, 7.8, 22.213], [9.425, 3.877, 16.548], [7.705, 7.8, 22.212], [1.371, 7.476, 15.219], [0.683, 6.375, 18.528], [9.516, 0.204, 18.836], [7.705, 1.3, 20.63], [0.706, 2.55, 22.214], [0.938, 1.096, 18.376], [2.457, 8.948, 22.644], [2.416, 5.262, 19.022], [0.708, 4.022, 20.825], [0.702, 1.299, 20.629], [2.456, 3.699, 22.642], [9.455, 6.504, 22.583], [7.703, 6.55, 20.628], [2.592, 2.476, 18.346], [2.367, 8.733, 16.35], [5.954, 6.507, 22.583], [9.456, 3.696, 22.636], [2.2, 7.622, 18.043], [2.458, 10.386, 21.116], [9.202, 9.553, 17.205], [5.956, 1.258, 22.585], [5.956, 5.137, 21.112], [6.259, 8.141, 14.568], [9.4, 5.443, 19.039], [7.829, 6.58, 18.306], [4.287, 1.254, 18.524], [7.706, 9.273, 20.825], [5.956, 10.387, 21.115], [9.457, 8.944, 22.636], [5.957, 3.698, 22.64], [7.332, 1.7, 18.653], [4.204, 6.548, 20.626], [5.929, 0.093, 19.067], [0.826, 10.032, 16.927], [2.524, 5.17, 13.56], [5.97, 5.922, 18.775], [4.206, 4.021, 20.825], [4.206, 7.799, 22.213], [8.121, 5.473, 16.671], [3.734, 9.482, 15.066], [7.706, 2.551, 22.213], [5.598, 9.384, 16.186], [0.847, 5.93, 14.066], [4.206, 9.271, 20.826], [0.673, 5.079, 16.947], [2.288, 3.761, 16.878], [4.031, 6.426, 18.331], [9.458, 10.386, 21.113], [0.71, 9.273, 20.826], [2.456, 5.136, 21.113], [7.706, 4.023, 20.824], [4.445, 8.072, 17.138], [9.078, 10.34, 15.249], [5.69, 2.694, 18.452], [9.756, 7.769, 17.953], [7.498, 0.486, 16.988], [9.456, 1.254, 22.586], [0.705, 6.547, 20.628], [3.778, 5.152, 16.815], [10.209, 4.412, 14.635], [7.408, 8.353, 17.159], [2.749, 2.733, 15.279], [8.546, 7.17, 14.879], [5.53, 4.839, 15.045], [4.09, 1.301, 14.084], [0.48, 2.437, 16.872], [10.471, 1.921, 13.671]]}, "structure_after_r2SCAN": {"cell_angstrom": [10.5, 10.5, 28.0], "elements": "O O O O Si O O Si O O O Si O O Si O O Si O O O O O O O O O O Si O Si O Si O O Si O Si O O O O Si O Si O O Si O O Si Si Si O O Si O O O O O Si Si O Si Si O Si Si Si O O O O O O O O O O Hf Hf Hf Hf Hf O Hf O O Hf Hf O O O O O O O O Hf O O O Hf Hf O Hf O O Hf Hf O Hf O O Hf O O O O O O Hf O O Hf Hf Hf O O Hf Hf Hf O Hf O O O O O O O O O O O O Tl Tl Ac O Ac", "tags": "01000010101100001000110010110110011101110110101010101000111111100011011021212121222121112212122222112212122111122221211112211211211122221111122111111111", "positions_angstrom": [[1.927, 1.31, 7.752], [6.287, 0.408, 14.452], [3.949, 4.829, 5.98], [0.362, 1.265, 5.631], [1.901, 1.433, 6.119], [4.692, 8.739, 5.496], [6.536, 6.742, 12.276], [2.369, 4.428, 6.11], [0.281, 3.608, 12.03], [0.579, 6.617, 7.554], [9.886, 7.729, 10.052], [7.18, 6.182, 10.902], [9.398, 4.539, 7.331], [5.057, 4.369, 8.181], [8.849, 8.543, 6.176], [2.846, 0.21, 5.604], [1.772, 0.492, 12.7], [0.757, 1.27, 8.868], [10.086, 7.746, 5.455], [2.122, 8.178, 5.975], [7.526, 9.096, 12.379], [8.676, 5.666, 11.242], [7.41, 8.107, 5.543], [7.438, 3.297, 8.557], [5.27, 2.619, 10.04], [5.612, 6.641, 6.79], [4.682, 8.078, 9.775], [2.566, 8.856, 11.159], [5.364, 5.053, 6.75], [0.454, 6.56, 12.179], [3.402, 4.857, 12.16], [6.166, 9.104, 7.614], [8.04, 3.655, 7.08], [2.55, 4.258, 10.857], [0.276, 5.206, 9.773], [8.542, 8.338, 9.336], [9.86, 1.13, 8.063], [7.856, 10.427, 11.474], [3.714, 0.804, 11.177], [9.004, 0.818, 12.063], [2.357, 2.89, 5.557], [8.192, 9.792, 9.954], [6.255, 8.247, 12.895], [6.804, 4.389, 6.269], [1.026, 3.807, 10.687], [1.598, 4.3, 7.566], [4.854, 8.75, 12.275], [5.981, 8.136, 6.307], [6.417, 0.751, 11.47], [1.528, 5.65, 5.356], [5.178, 1.103, 10.512], [9.491, 1.085, 6.476], [6.059, 3.784, 9.305], [8.904, 10.156, 6.024], [3.611, 9.394, 7.802], [0.962, 7.053, 6.037], [4.474, 3.797, 12.662], [1.226, 0.254, 10.031], [7.345, 7.296, 9.727], [0.695, 2.741, 9.545], [6.339, 4.94, 10.378], [7.649, 0.84, 15.182], [3.908, 7.945, 11.218], [8.875, 8.168, 7.75], [4.966, 9.235, 8.693], [0.256, 5.11, 8.069], [3.765, 6.391, 11.592], [10.07, 6.384, 10.896], [3.306, 9.262, 6.203], [2.256, -0.042, 11.275], [5.296, 0.185, 9.232], [8.444, 2.309, 6.256], [2.23, 6.39, 22.319], [2.327, -0.06, 18.708], [2.226, 1.141, 22.322], [4.461, 0.638, 16.442], [5.728, 8.83, 22.377], [8.453, 2.86, 17.907], [3.975, 1.18, 20.367], [8.188, 2.367, 15.108], [9.228, 5.019, 20.847], [3.978, 2.434, 21.952], [0.479, 7.682, 21.949], [9.189, 3.849, 16.379], [7.477, 7.683, 21.949], [1.226, 7.414, 15.101], [0.477, 6.319, 18.272], [9.292, 0.102, 18.604], [7.477, 1.183, 20.367], [0.478, 2.432, 21.95], [0.718, 1.021, 18.133], [2.228, 8.831, 22.381], [2.184, 5.148, 18.758], [0.479, 3.904, 20.561], [0.474, 1.182, 20.365], [2.228, 3.582, 22.379], [9.226, 6.387, 22.319], [7.475, 6.433, 20.364], [2.374, 2.387, 18.105], [2.216, 8.69, 16.201], [5.726, 6.389, 22.319], [9.228, 3.578, 22.372], [2.019, 7.557, 17.889], [2.23, 10.269, 20.852], [9.01, 9.47, 16.971], [5.728, 1.14, 22.322], [5.728, 5.019, 20.848], [6.159, 8.112, 14.492], [9.199, 5.331, 18.757], [7.603, 6.508, 18.088], [4.064, 1.2, 18.282], [7.477, 9.156, 20.561], [5.728, 10.269, 20.852], [9.228, 8.827, 22.373], [5.728, 3.581, 22.376], [7.112, 1.597, 18.412], [3.976, 6.43, 20.362], [5.682, -0.033, 18.781], [0.625, 9.985, 16.701], [2.47, 5.163, 13.467], [5.755, 5.812, 18.546], [3.978, 3.904, 20.562], [3.977, 7.681, 21.949], [7.866, 5.422, 16.441], [3.589, 9.417, 14.945], [7.478, 2.434, 21.95], [5.439, 9.352, 16.066], [0.758, 5.813, 14.006], [3.978, 9.154, 20.563], [0.487, 5.067, 16.659], [2.06, 3.71, 16.669], [3.822, 6.334, 18.097], [9.229, 10.269, 20.85], [0.482, 9.155, 20.563], [2.228, 5.019, 20.849], [7.477, 3.905, 20.56], [4.262, 8.02, 16.99], [8.924, 10.308, 15.041], [5.481, 2.618, 18.297], [9.557, 7.685, 17.702], [7.285, 0.387, 16.749], [9.228, 1.137, 22.322], [0.477, 6.43, 20.365], [3.577, 5.071, 16.577], [9.977, 4.356, 14.473], [7.208, 8.294, 17.022], [2.39, 2.692, 15.035], [8.447, 7.078, 14.699], [5.392, 4.982, 14.816], [3.97, 1.304, 13.945], [0.243, 2.406, 16.681], [10.42, 1.876, 13.701]]}, "run_times": ["melt and quench of 2 cells with the learned potential PET-MAD, 64 runs (152 atoms): 2,760 to 8,044 s each on 4 vCPUs (AMD EPYC).", "r²SCAN relaxation, 127 runs (152 atoms): 263 to 1,882 s each on 16 vCPUs (AMD EPYC, Intel Xeon).", "HSE06 single point, 4 runs (152 atoms): 665 to 1,235 s each on 16 vCPUs (AMD EPYC, Intel Xeon)."]}